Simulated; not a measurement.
{"formula": "La2ZrS5", "space_group": "Pnma", "property": "Seebeck coefficient against doping and temperature", "of": {"carriers": "holes"}, "method": {"name": "Boltzmann equation at a constant relaxation time, on HSE06's bands with spin–orbit coupling, as our own script fitted them to its levels and r²SCAN's", "program": "The DFT code and BoltzTraP2 26.3.1", "known_error": "In our only tests with gaps over 1 eV in r²SCAN, on three oxides and TiCoSb, whose gaps reach 2.2 eV, it fell short of all 14 measured coefficients, typically by a third. Our checks add no k-points between the lines that a note describes, so a value can occasionally be off by several times what they show, above all where many bands cross near an edge, as in a supercell."}, "notes": ["Each mass is that of one parabolic band with as many holes and the same conductivity or Seebeck coefficient.", "The values without an axis are for grains of all orientations side by side.", "While one sign of carrier conducts, the coefficient depends on how the relaxation time changes with energy, and not on its length. The second set of values has scattering in proportion to the density of states, which in doped crystals missed measurements by more, nearly always falling short, and sometimes had the wrong sign.", "Doping only moves the Fermi level in the static crystal's bands, which is crude at 10²¹ per cm³. Phonon drag and polarons are left out, and whether the crystal can be so doped or so heated isn't calculated.", "The remaining notes are on the crystal's structure and ground state.", "The gap in r²SCAN is typically 20 to 30% too narrow, by our tests."], "caution": "Some of these results are doubtful; see the notes after them.", "values": {"net_doping_per_cm3": [1e+18, 1e+19, 1e+20, 1e+21], "seebeck_coefficient_microvolt_per_K": {"300 K": [422, 231, 87, 44], "600 K": [534, 339, 170, 78], "900 K": [614, 418, 235, 105]}, "seebeck_coefficient_with_scattering_by_density_of_states_microvolt_per_K": {"300 K": [364, 174, 32, 2], "600 K": [455, 260, 86, 7], "900 K": [518, 321, 137, 18]}, "seebeck_coefficient_by_axis_microvolt_per_K": {"a": {"300 K": [429, 239, 96, 36], "600 K": [542, 347, 174, 55], "900 K": [612, 415, 229, 83]}, "b": {"300 K": [428, 237, 95, 49], "600 K": [546, 351, 182, 89], "900 K": [630, 433, 250, 116]}, "c": {"300 K": [416, 224, 77, 43], "600 K": [521, 326, 156, 77], "900 K": [600, 404, 223, 102]}}, "conductivity_over_relaxation_time_1e18_per_ohm_m_s": {"300 K": [0.048, 0.46, 3.8, 24], "600 K": [0.038, 0.38, 3.3, 22], "900 K": [0.031, 0.31, 2.9, 20]}, "conductivity_over_relaxation_time_by_axis_1e18_per_ohm_m_s": {"a": {"300 K": [0.025, 0.24, 2.2, 14], "600 K": [0.021, 0.21, 1.9, 12], "900 K": [0.018, 0.18, 1.7, 11]}, "b": {"300 K": [0.05, 0.49, 4.2, 31], "600 K": [0.043, 0.42, 3.9, 31], "900 K": [0.037, 0.37, 3.5, 28]}, "c": {"300 K": [0.068, 0.66, 4.9, 25], "600 K": [0.051, 0.5, 4.1, 24], "900 K": [0.039, 0.38, 3.4, 22]}}, "undoped_seebeck_coefficient_microvolt_per_K": {"900 K": -74}, "undoped_seebeck_coefficient_with_scattering_by_density_of_states_microvolt_per_K": {"900 K": -136}, "undoped_seebeck_coefficient_by_axis_microvolt_per_K": {"a": {"900 K": -303}, "b": {"900 K": -70}, "c": {"900 K": 68}}, "undoped_conductivity_over_relaxation_time_1e18_per_ohm_m_s": {"900 K": 3.7e-05}, "undoped_conductivity_over_relaxation_time_by_axis_1e18_per_ohm_m_s": {"a": {"900 K": 2.7e-05}, "b": {"900 K": 4.5e-05}, "c": {"900 K": 4.1e-05}}, "undoped_carriers_of_each_sign_per_cm3": {"900 K": 560000000000000.0}, "fermi_level_below_the_valence_band_top_eV": {"300 K": [-0.06, 0.0, 0.11, 0.35], "600 K": [-0.19, -0.07, 0.08, 0.33], "900 K": [-0.35, -0.17, 0.03, 0.3]}, "conductivity_mass_in_electron_masses": {"300 K": [0.59, 0.61, 0.75, 1.2], "600 K": [0.73, 0.75, 0.85, 1.3], "900 K": [0.9, 0.91, 0.98, 1.4]}, "seebeck_mass_in_electron_masses": {"300 K": [0.58, 0.58, 0.66, 1.5], "600 K": [0.69, 0.7, 0.79, 1.4], "900 K": [0.85, 0.86, 0.93, 1.3]}, "highest_power_factor_over_relaxation_time_1e10_W_per_m_K2_s": {"300 K": 4.6, "600 K": 14, "900 K": 23}, "doping_at_that_power_factor_per_cm3": {"300 K": 1e+21, "600 K": 9e+20, "900 K": 7e+20}, "seebeck_coefficient_at_that_power_factor_microvolt_per_K": {"300 K": 44, "600 K": 82, "900 K": 122}, "with_a_coefficient_of_at_least_100_microvolt_per_K": {"highest_power_factor_over_relaxation_time_1e10_W_per_m_K2_s": {"300 K": 3.0, "600 K": 13}, "doping_at_that_power_factor_per_cm3": {"300 K": 4e+19, "600 K": 5e+20}, "seebeck_coefficient_at_that_power_factor_microvolt_per_K": {"300 K": 136, "600 K": 101}}, "gap_of_these_bands_eV": 1.85}, "structure": {"cell": {"a": 11.599, "b": 8.224, "c": 7.445}, "sites": [["La", "8d", 0.1724, 0.0013, 0.0529], ["Zr", "4c", 0.0093, 0.25, 0.5729], ["S", "4c", 0.0046, 0.25, 0.9417], ["S", "4c", 0.19, 0.25, 0.3576], ["S", "4c", 0.2932, 0.25, 0.8368], ["S", "8d", 0.0762, 0.5339, 0.6739]], "relaxed_in": "r²SCAN", "starting_structure": "a measured one from the Crystallography Open Database"}, "ground_state": {"method": "r²SCAN", "program": "dft", "energy_above_hull_meV_per_atom": 0, "magnetic_order": "none"}, "notes_on_the_results": {"notes": ["The bands are r²SCAN's, corrected by a fit to HSE06's own levels at 35 k-points. Near the edges the fit misses a point that is left out of it by about 3 meV, on average.", "The bands have a gap of 1.85 eV, against a gap of 1.41 eV in r²SCAN with spin–orbit coupling. HSE06 places f bands only roughly, so these results would be unreliable if the narrow f bands of La lay near a band edge, which this calculation doesn't tell.", "Within 0.3 eV of their top, the valence bands have maxima at Γ (one valley).", "The sums count the calculated bands' states within 1.2 eV of the band edges, with BoltzTraP2's limit on the Fermi function's argument (fd._FD_XMAX) set to 60. For the second set, our script finds the mean squared velocity at each energy in bins of 0.005 meV, on up to eight randomly shifted k-meshes.", "BoltzTraP2 interpolated the bands from 227 k-points that symmetry leaves distinct, and misses further points near the edges by about 1 meV. The crystal's lattice planes lie up to 11.6 Å apart, so each k-point near a band edge was put on a line of 12 across the zone, at right angles to those planes. As a check, the sums were repeated with lines of half as many, and with a Fourier series that is smoother from one line to the next, each time with other random shifts. That changes the given tables of Seebeck coefficients and conductivities by 5% or less, with a coefficient's size taken as at least 86 μV/K and at most 500.", "The undoped values hang on the gap, and the coefficient above all on the assumption that electrons and holes have the same relaxation time. At 900 K they hold only for a perfect crystal, since a real one's defects can outnumber so few carriers. At 300 and 600 K so few carriers cross the gap that they aren't given.", "The highest power factor is sought among the dopings of 10¹⁷ to 10²¹ per cm³ that give the coefficient the carriers' own sign, and leave the Fermi level within 0.5 eV of the gap. At 300 K it is still rising at one of those limits. At 300 and 600 K its coefficient is under 100 μV/K in size, so the carriers' own conduction of heat would leave a poor thermoelectric."]}, "run_times": {"this_property": ["r²SCAN+SOC single point with band energies, 5 runs (32 atoms, 18 k-points): from 54 s (bands at 5 k-points) to 2.7 min (bands at 34 k-points) on 16 vCPUs (Intel Xeon), summing to 8.8 min.", "Gaussian-process model of a hybrid's correction to the bands, 3 runs: 1 to 2 s each on 4 vCPUs (AMD EPYC), summing to 4 s.", "HSE06+SOC single point with band energies, 5 runs (32 atoms, 8 k-points, bands at 6 k-points, light settings): 4.9 to 9.0 min each on 32 vCPUs (Intel Xeon), summing to 30 min.", "r²SCAN+SOC single point with band energies, 3 runs (32 atoms, 18 k-points, bands at 50 k-points): 3.5 to 7.8 min each on 16 vCPUs (Intel Xeon), summing to 16 min.", "BoltzTraP2, band interpolation and Boltzmann transport, 3 runs (32 atoms, 20 bands): from 16 s to 27 s (both of those: 227 irreducible k-points) on 4 vCPUs (Intel Xeon), summing to 69 s.", "BoltzTraP2, band interpolation and search for valleys (32 atoms, 20 bands, 83 irreducible k-points): 3 s on 4 vCPUs (Intel Xeon).", "Together these used 23 vCPU-hours."]}}